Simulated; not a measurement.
{"formula": "TiV2Mn3", "space_group": "P4/mmm", "property": "magnetocrystalline anisotropy and orbital moments", "method": {"name": "r²SCAN with spin–orbit coupling, in the projected form, by second variation, summed by tetrahedra", "program": "dft", "known_error": "On 20 ferromagnetic metals in our tests, given their measured structures and orders, it had the measured easy direction for 16 and the anisotropy constant within a factor of two for 10, but another order can reverse its sign. r²SCAN has no unique form for spins that can tilt. On 60 random magnets with small cells, in the DFT code but with smearing, older PAW data and coarser k-meshes, the spin–orbit part in its multicollinear form, which we trust less, differed from the projected form's by a median of 21%, and had the other sign for 6. In the projected form, second variation came within 10% of self-consistent runs for 56 of the 58 of those that had both."}, "notes": ["The anisotropy is for 0 K, and includes the dipolar energy. We haven't tested the orbital moments against measurements.", "The remaining notes are on the crystal's structure and ground state.", "r²SCAN can give a metal moments that are too large, or that the real one lacks, and can choose the wrong order.", "r²SCAN's large moments on V made several metals' volumes over 5% too large in our tests."], "values": {"anisotropy_constant_MJ_per_m3": 0.047, "anisotropy_energy_meV_per_magnetic_atom": 0.0047, "easy_axis": "c", "direction_is_clear_of_the_k_point_error": true, "spin_magnetisation_T": 0.19, "orbital_moments_μB": {"spins along c": {"Ti": -0.012, "V": -0.023, "Mn1": 0.01, "Mn2": 0.01}, "spins along a": {"Ti": -0.014, "V": -0.023, "Mn1": 0.01, "Mn2": 0.01}}}, "structure": {"cell": {"a": 2.971, "c": 9.04}, "sites": [["Ti", "1a", 0, 0, 0], ["V", "2g", 0, 0, 0.3336], ["Mn", "1d", 0.5, 0.5, 0.5], ["Mn", "2h", 0.5, 0.5, 0.1772]], "relaxed_in": "r²SCAN", "starting_structure": "a calculated one from the Open Quantum Materials Database"}, "ground_state": {"method": "r²SCAN", "program": "dft", "energy_above_hull_meV_per_atom": 0, "magnetic_order": "ferrimagnetic"}, "notes_on_the_results": {"notes": ["In the calculated order, spins are opposed in all of the Mn2–V pairs at 2.53 Å and in all of the Mn1–V pairs at 2.58 Å. An element's sites are numbered as they come in the structure. The real crystal's pattern can be another.", "Spin–orbit coupling is added to the collinear state by second variation. In r²SCAN the spin moments within atomic spheres are Ti −0.93, V −1.86, Mn1 2.69, Mn2 2.24 μB. The magnetic atoms are taken to be those of V, Mn1 and Mn2.", "The easy axis is c. Spins at right angles to it, along a, cost 0.0047 meV per magnetic atom more, so K = 0.047 MJ/m³, to within about 0.006 from the k-points and how they are summed.", "In meV per magnetic atom, the energy along a less that along c is made of +0.0052 from spin–orbit coupling in second variation with smearing, +0.0012 from removing the smearing and −0.0018 from the dipolar fields between the atoms (without a sample's shape). Half the change in each element's spin–orbit energy is Ti +0.0004, V −0.0016, Mn +0.0065. That splits what two elements cause together equally between them, and would add up to the first part if second order were exact.", "Orbital moments are means over a site's atoms, projected on orthogonalised (Löwdin) atomic orbitals, in second variation, and positive where parallel to the atom's spin.", "The anisotropy field 2|K|/M would be 0.63 T and the hardness 1.31, but no field, magnetic hardness or energy product is given as a value where μ₀M is under 0.2 T.", "The dipolar part is summed over the spin density of the run without spin–orbit coupling. It leaves out each atom's field on itself, taking an atom to be all the points that lie nearest to it. With touching spheres as the atoms, it would be −0.0016 meV per magnetic atom, in place of −0.0018.", "In its projected form, r²SCAN sees the spin density only along the direction that is being tested, so a tilt of the spins away from that direction has no exchange field.", "The finest k-mesh has 3,888 points. The directions' energies are summed on it by tetrahedra, which have no smearing but converge more slowly with the k-mesh. The density, the spin and orbital moments and the elements' shares have a Gaussian smearing of 0.1 eV. The PAW data and the cutoff, of 528 eV, are the defaults of the DFT code."]}, "run_times": {"this_property": ["r²SCAN single point (6 atoms, 486 k-points, spin-polarised): 26 s on 4 vCPUs (Intel Xeon).", "NumPy and SciPy, dipolar sum over the spin density: 5 s on 4 vCPUs (Intel Xeon).", "r²SCAN single point with force-theorem magnetic anisotropy, continued from the converged state (6 atoms, 486 k-points, 3,888-point k-mesh for the non-self-consistent bands, spin-polarised): 2.9 min on 4 vCPUs (Intel Xeon).", "Together these used 14 vCPU-minutes."]}}